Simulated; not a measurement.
{"material": "amorphous Ta₀.₉Hf₀.₁O₂.₄₅ on Si₃Ge", "family": "amorphous insulators on silicon, germanium and other cubic channels", "design": {"channel": "Si3Ge", "host": "Ta", "guest": "Hf", "share": 0.1, "nitrogen": 0}, "what": "one periodic stack of amorphous Ta₀.₉Hf₀.₁O₂.₄₅ and Si₃Ge(001), with two interfaces", "formula": "Hf3Ta28Ge24O92Si64", "method": "A stack is periodic, with two abrupt interfaces on Si₃Ge(001), and has no native oxide, interlayer, hydrogen or fixed charge. The insulator has just enough extra anions to take the electrons of the faces' cut bonds. The channel is an unstrained, ordered cell of eight atoms, and not a random alloy. The insulator was melted and quenched between the faces by the learned potential PET-MAD, with every mass set to 25 u, under restraints that keep the channel whole, its back bonds free of anions, the anions apart and the film unpolarised. Then r²SCAN relaxed it for up to about eight steps at one k-point, with the channel's inner planes held, and lined up the two sides by the potentials at their atoms. The insulator's edges are medians over 6 cells of the glass alone, which PET-MAD quenched and r²SCAN relaxed. They are from PBE0 with 1/ε∞ of exact exchange, in one snapshot of PET-MAD's zero-point and 300 K vibrations. The channel's edges are HSE06's at r²SCAN's lattice, with the valence edge raised as spin–orbit coupling raises r²SCAN's. The code is our DFT code, but for the channel's lattice and spin–orbit shift and the glass's ε∞, which are VASP's.", "check_against_measurements": {"summary": "This method failed its check, against internal photoemission from one group on 12 channels and photoemission from seven groups on silicon. Between channels, a change in the insulator's conduction edge over the channel's valence edge was 0.68 eV off (root mean square), where 0.5 was allowed and predicting no change gives 0.70. A change of insulator was 0.69 eV off for electrons, against 0.64, and 0.87 for holes, against 0.92. Without silica, both were about twice as far off as predicting no change. Against internal photoemission, the conduction edges of insulators other than silica lay 0.5 eV too low on silicon, on average, and 0.5 eV too high on germanium. Barriers for holes were 0.7 eV too high on average, and Al₂O₃'s and HfO₂'s on silicon 0.9 to 2.3 eV too high. Nine of the alloy channels weren't compared, SiGe among them. The channel's gap, which the barrier for electrons subtracts, is unchecked, as are the density, the permittivity and the bonds.", "properties": {}}, "caveats": ["The potential feels no long-range field, and it sets where the ions near the interface end up, and so the interface's dipole. Melting eight pairs again in r²SCAN moved their mean barriers by up to 0.7 eV, and the standard errors leave that out.", "A stack has a gap if r²SCAN gives it over 0.3 eV at its one k-point. The others are averaged in, and the mean is unsound if they are the majority.", "By our own rule, a cell is partly crystallised if its cations' strongest Bragg peak is over half a perfect crystal's. Glassy ones have 0.15 to 0.4 of it, and some lie between.", "The hybrid's gaps of these glasses can miss those of real films by about 2 eV either way. Silica's is 9.9 eV against a measured 8.9 (Afanas'ev and Stesmans, 2000)."], "against_photoemission": "This very pair wasn't compared. In the check's Ta₂O₅ on Si, the barrier for holes is 0.53 eV above one group's measured value. This design may miss by another amount.", "this_stack": {"electron_barrier_ev": 0.285, "hole_barrier_ev": 4.419, "r2scan_gap_at_one_k_point_ev": 0.448}, "mean_of_all_stacks": {"electron_barrier_ev": 0.896, "hole_barrier_ev": 3.814, "percent_with_a_gap": 100.0}, "partly_crystallised": false, "strongest_bragg_peak_of_the_cations": 0.259, "mean_atom_of_the_channel_faces": {"bonds_to_insulator_anions": 2.125, "bonds_to_insulator_cations": 0.0, "bonds_along_the_face": 0.0, "share_with_under_four_bonds": 0.0}, "largest_force_left_ev_angstrom": 0.115, "quench_ps": 13.8, "structure_from_learned_potential": {"lattice_angstrom": [[10.99, 0.0, 0.0], [0.0, 10.99, 0.0], [0.0, 0.0, 32.082]], "sites_fractional": [["Si", 0.9978, 0.9663, 0.4323], ["Si", 0.2858, 0.2657, 0.4294], ["Si", 0.0086, 0.5189, 0.4253], ["Si", 0.2301, 0.7019, 0.4347], ["Si", 0.5293, 0.0047, 0.44], ["Si", 0.7149, 0.23, 0.4333], ["Si", 0.488, 0.4678, 0.4285], ["Si", 0.791, 0.7669, 0.4272], ["Ge", 0.125, 0.3655, 0.3895], ["Si", 0.3942, 0.1224, 0.3868], ["Ge", 0.135, 0.8605, 0.3883], ["Si", 0.3798, 0.6171, 0.3893], ["Ge", 0.6223, 0.3623, 0.3832], ["Si", 0.878, 0.1221, 0.3942], ["Ge", 0.6279, 0.8707, 0.39], ["Si", 0.8856, 0.6321, 0.3802], ["Si", 0.9962, 0.2446, 0.3459], ["Ge", 0.2557, 0.002, 0.3453], ["Si", 0.0076, 0.7547, 0.3401], ["Ge", 0.2491, 0.4976, 0.3441], ["Si", 0.497, 0.2461, 0.34], ["Ge", 0.7521, 0.0022, 0.3455], ["Si", 0.4992, 0.7481, 0.3454], ["Ge", 0.7503, 0.5005, 0.3427], ["Si", 0.1236, 0.1264, 0.2997], ["Si", 0.3764, 0.3736, 0.2997], ["Si", 0.1236, 0.6264, 0.2997], ["Si", 0.3764, 0.8736, 0.2997], ["Si", 0.6236, 0.1264, 0.2997], ["Si", 0.8764, 0.3736, 0.2997], ["Si", 0.6236, 0.6264, 0.2997], ["Si", 0.8764, 0.8736, 0.2997], ["Si", 0.9986, 0.0014, 0.2579], ["Si", 0.2514, 0.2486, 0.2579], ["Si", 0.9986, 0.5014, 0.2579], ["Si", 0.2514, 0.7486, 0.2579], ["Si", 0.4986, 0.0014, 0.2579], ["Si", 0.7514, 0.2486, 0.2579], ["Si", 0.4986, 0.5014, 0.2579], ["Si", 0.7514, 0.7486, 0.2579], ["Ge", 0.1236, 0.3736, 0.2151], ["Si", 0.3764, 0.1264, 0.2151], ["Ge", 0.1236, 0.8736, 0.2151], ["Si", 0.3764, 0.6264, 0.2151], ["Ge", 0.6236, 0.3736, 0.2151], ["Si", 0.8764, 0.1264, 0.2151], ["Ge", 0.6236, 0.8736, 0.2151], ["Si", 0.8764, 0.6264, 0.2151], ["Si", 0.9986, 0.2486, 0.1713], ["Ge", 0.2514, 0.0014, 0.1713], ["Si", 0.9986, 0.7486, 0.1713], ["Ge", 0.2514, 0.5014, 0.1713], ["Si", 0.4986, 0.2486, 0.1713], ["Ge", 0.7514, 0.0014, 0.1713], ["Si", 0.4986, 0.7486, 0.1713], ["Ge", 0.7514, 0.5014, 0.1713], ["Si", 0.1236, 0.1264, 0.1285], ["Si", 0.3764, 0.3736, 0.1285], ["Si", 0.1236, 0.6264, 0.1285], ["Si", 0.3764, 0.8736, 0.1285], ["Si", 0.6236, 0.1264, 0.1285], ["Si", 0.8764, 0.3736, 0.1285], ["Si", 0.6236, 0.6264, 0.1285], ["Si", 0.8764, 0.8736, 0.1285], ["Si", 0.0038, 0.9981, 0.086], ["Si", 0.2531, 0.2502, 0.0846], ["Si", 0.0042, 0.505, 0.0838], ["Si", 0.2438, 0.7513, 0.0859], ["Si", 0.4921, 0.0054, 0.0895], ["Si", 0.7524, 0.2456, 0.0882], ["Si", 0.5, 0.4986, 0.0853], ["Si", 0.7546, 0.7427, 0.0873], ["Ge", 0.139, 0.3799, 0.039], ["Si", 0.3792, 0.1241, 0.0426], ["Ge", 0.1059, 0.86, 0.0385], ["Si", 0.3798, 0.6366, 0.0459], ["Ge", 0.621, 0.357, 0.044], ["Si", 0.8864, 0.1325, 0.0461], ["Ge", 0.6131, 0.8694, 0.0529], ["Si", 0.8902, 0.6426, 0.0411], ["Si", 0.9853, 0.275, 0.0009], ["Ge", 0.2628, 0.9786, 0.001], ["Si", 0.9411, 0.8284, 0.9819], ["Ge", 0.2836, 0.5147, 0.9941], ["Si", 0.5358, 0.1983, 0.998], ["Ge", 0.7415, 0.9993, 0.0152], ["Si", 0.482, 0.7787, 0.0039], ["Ge", 0.7776, 0.478, 0.011], ["Ta", 0.4691, 0.1345, 0.5797], ["O", 0.4081, 0.6072, 0.7671], ["O", 0.9888, 0.9642, 0.9659], ["O", 0.6813, 0.9548, 0.6585], ["O", 0.1117, 0.754, 0.6661], ["O", 0.9172, 0.5462, 0.5969], ["O", 0.232, 0.41, 0.892], ["O", 0.3165, 0.3694, 0.8088], ["O", 0.4737, 0.6437, 0.8854], ["O", 0.8746, 0.6659, 0.8274], ["O", 0.3306, 0.3669, 0.7344], ["Ta", 0.6038, 0.8799, 0.5375], ["O", 0.9292, 0.3379, 0.755], ["O", 0.057, 0.3407, 0.8356], ["Ta", 0.4601, 0.6448, 0.8277], ["O", 0.8214, 0.1283, 0.7973], ["Ta", 0.8552, 0.7338, 0.7691], ["O", 0.2372, 0.1976, 0.4715], ["Ta", 0.7481, 0.5038, 0.4811], ["O", 0.7493, 0.6743, 0.4644], ["O", 0.2775, 0.7201, 0.4826], ["O", 0.1982, 0.9119, 0.7471], ["O", 0.9517, 0.7314, 0.9435], ["Hf", 0.1973, 0.5888, 0.8945], ["O", 0.2874, 0.2371, 0.6621], ["Ta", 0.0773, 0.8825, 0.7003], ["O", 0.7549, 0.5349, 0.5365], ["O", 0.2402, 0.1628, 0.7922], ["O", 0.9652, 0.5698, 0.6808], ["O", 0.7726, 0.8689, 0.7949], ["Ta", 0.5907, 0.9497, 0.7983], ["O", 0.3774, 0.1156, 0.5319], ["Ta", 0.5585, 0.5651, 0.9345], ["O", 0.4885, 0.1877, 0.7255], ["O", 0.4754, 0.223, 0.9517], ["Ta", 0.2477, 0.4005, 0.6771], ["O", 0.7275, 0.7713, 0.554], ["O", 0.5182, 0.1433, 0.6412], ["O", 0.3451, 0.0311, 0.6041], ["Ta", 0.2086, 0.2887, 0.8533], ["O", 0.0045, 0.9751, 0.8173], ["O", 0.6039, 0.0334, 0.5656], ["O", 0.9201, 0.9166, 0.6826], ["Ta", 0.0515, 0.6282, 0.6245], ["O", 0.2729, 0.7612, 0.8995], ["O", 0.4698, 0.0718, 0.7985], ["Ta", 0.884, 0.1755, 0.7471], ["O", 0.8815, 0.5555, 0.7614], ["O", 0.0191, 0.5776, 0.8769], ["O", 0.1922, 0.5811, 0.9552], ["Ta", 0.2774, 0.5051, 0.772], ["O", 0.4348, 0.9806, 0.6916], ["Hf", 0.9492, 0.4863, 0.8205], ["O", 0.6398, 0.0978, 0.9851], ["O", 0.6739, 0.708, 0.6353], ["Ta", 0.019, 0.4814, 0.7249], ["O", 0.1622, 0.1453, 0.8818], ["O", 0.0904, 0.9208, 0.8936], ["O", 0.4686, 0.3095, 0.5773], ["Ta", 0.597, 0.0749, 0.6925], ["O", 0.3828, 0.5825, 0.5666], ["O", 0.5734, 0.5075, 0.468], ["O", 0.4237, 0.4956, 0.9628], ["O", 0.384, 0.8771, 0.9868], ["O", 0.6698, 0.0035, 0.8468], ["O", 0.4, 0.4623, 0.6498], ["Ta", 0.8477, 0.0005, 0.8436], ["O", 0.0869, 0.3456, 0.6958], ["O", 0.7622, 0.7447, 0.7186], ["O", 0.5092, 0.8056, 0.8123], ["O", 0.7989, 0.8669, 0.9877], ["Ta", 0.415, 0.2295, 0.7756], ["O", 0.095, 0.9994, 0.4701], ["Ta", 0.3262, 0.069, 0.6602], ["O", 0.6153, 0.1274, 0.4495], ["O", 0.2544, 0.9392, 0.8325], ["O", 0.0231, 0.0783, 0.7433], ["O", 0.6848, 0.5082, 0.9677], ["O", 0.3803, 0.3746, 0.4446], ["O", 0.5722, 0.4281, 0.8955], ["O", 0.2874, 0.5946, 0.8326], ["Ta", 0.7783, 0.8158, 0.6649], ["O", 1.0, 0.7889, 0.7495], ["Hf", 0.2861, 0.7413, 0.5429], ["O", 0.4316, 0.9949, 0.8967], ["O", 0.0994, 0.5203, 0.7823], ["Ta", 0.8755, 0.6964, 0.8903], ["O", 0.4606, 0.8102, 0.5513], ["O", 0.6221, 0.9746, 0.7415], ["O", 0.6318, 0.5134, 0.6015], ["Ta", 0.4697, 0.4723, 0.5973], ["O", 0.1165, 0.6086, 0.4425], ["O", 0.9055, 0.0957, 0.8883], ["O", 0.5849, 0.5332, 0.8212], ["O", 0.8451, 0.8586, 0.8777], ["Ta", 0.263, 0.9237, 0.8921], ["Ta", 0.2576, 0.033, 0.4933], ["O", 0.174, 0.0019, 0.6708], ["O", 0.6364, 0.2137, 0.8737], ["Ta", 0.1542, 0.0104, 0.7907], ["Ta", 0.4937, 0.1543, 0.898], ["O", 0.5521, 0.3043, 0.7982], ["O", 0.8888, 0.8688, 0.4464], ["O", 0.0393, 0.2079, 0.9599], ["O", 0.3868, 0.9776, 0.4612], ["O", 0.8896, 0.75, 0.6222], ["O", 0.234, 0.9157, 0.5355], ["O", 0.8011, 0.4005, 0.8408], ["O", 0.1616, 0.4971, 0.6351], ["O", 0.7419, 0.3257, 0.4715], ["O", 0.144, 0.6927, 0.5803], ["O", 0.7531, 0.1581, 0.7084], ["Ta", 0.0468, 0.0687, 0.9234], ["Ta", 0.6366, 0.3745, 0.8456], ["O", 0.8842, 0.3741, 0.9873], ["O", 0.7298, 0.6342, 0.9018], ["O", 0.2267, 0.0197, 0.9472], ["O", 0.1966, 0.5398, 0.7163], ["O", 0.5973, 0.9226, 0.4827], ["Ta", 0.7668, 0.6316, 0.59], ["O", 0.3858, 0.2283, 0.8647], ["O", 0.5475, 0.718, 0.9643], ["O", 0.9166, 0.4899, 0.4641]]}, "structure_after_r2scan": {"lattice_angstrom": [[10.99, 0.0, 0.0], [0.0, 10.99, 0.0], [0.0, 0.0, 32.082]], "sites_fractional": [["Si", 0.9898, 0.9661, 0.4282], ["Si", 0.2825, 0.2686, 0.4276], ["Si", 0.0067, 0.5204, 0.4226], ["Si", 0.2241, 0.7056, 0.4316], ["Si", 0.5195, 0.0094, 0.435], ["Si", 0.7124, 0.2288, 0.4315], ["Si", 0.4852, 0.4686, 0.427], ["Si", 0.7881, 0.7649, 0.4246], ["Ge", 0.122, 0.3655, 0.3888], ["Si", 0.3911, 0.1256, 0.3861], ["Ge", 0.1308, 0.8614, 0.3863], ["Si", 0.3785, 0.6199, 0.3892], ["Ge", 0.6209, 0.3634, 0.3825], ["Si", 0.8748, 0.1238, 0.3932], ["Ge", 0.6241, 0.8691, 0.3899], ["Si", 0.8843, 0.6326, 0.3783], ["Si", 0.995, 0.244, 0.3449], ["Ge", 0.2549, 0.0025, 0.3442], ["Si", 0.0066, 0.7538, 0.3385], ["Ge", 0.2491, 0.4982, 0.3439], ["Si", 0.4966, 0.2463, 0.3392], ["Ge", 0.7504, 0.0012, 0.3452], ["Si", 0.4983, 0.7476, 0.3445], ["Ge", 0.7497, 0.5, 0.3418], ["Si", 0.1236, 0.1264, 0.2997], ["Si", 0.3764, 0.3736, 0.2997], ["Si", 0.1236, 0.6264, 0.2997], ["Si", 0.3764, 0.8736, 0.2997], ["Si", 0.6236, 0.1264, 0.2997], ["Si", 0.8764, 0.3736, 0.2997], ["Si", 0.6236, 0.6264, 0.2997], ["Si", 0.8764, 0.8736, 0.2997], ["Si", 0.9986, 0.0014, 0.2579], ["Si", 0.2514, 0.2486, 0.2579], ["Si", 0.9986, 0.5014, 0.2579], ["Si", 0.2514, 0.7486, 0.2579], ["Si", 0.4986, 0.0014, 0.2579], ["Si", 0.7514, 0.2486, 0.2579], ["Si", 0.4986, 0.5014, 0.2579], ["Si", 0.7514, 0.7486, 0.2579], ["Ge", 0.1236, 0.3736, 0.2151], ["Si", 0.3764, 0.1264, 0.2151], ["Ge", 0.1236, 0.8736, 0.2151], ["Si", 0.3764, 0.6264, 0.2151], ["Ge", 0.6236, 0.3736, 0.2151], ["Si", 0.8764, 0.1264, 0.2151], ["Ge", 0.6236, 0.8736, 0.2151], ["Si", 0.8764, 0.6264, 0.2151], ["Si", 0.9986, 0.2486, 0.1713], ["Ge", 0.2514, 0.0014, 0.1713], ["Si", 0.9986, 0.7486, 0.1713], ["Ge", 0.2514, 0.5014, 0.1713], ["Si", 0.4986, 0.2486, 0.1713], ["Ge", 0.7514, 0.0014, 0.1713], ["Si", 0.4986, 0.7486, 0.1713], ["Ge", 0.7514, 0.5014, 0.1713], ["Si", 0.1236, 0.1264, 0.1285], ["Si", 0.3764, 0.3736, 0.1285], ["Si", 0.1236, 0.6264, 0.1285], ["Si", 0.3764, 0.8736, 0.1285], ["Si", 0.6236, 0.1264, 0.1285], ["Si", 0.8764, 0.3736, 0.1285], ["Si", 0.6236, 0.6264, 0.1285], ["Si", 0.8764, 0.8736, 0.1285], ["Si", 0.0022, 0.0009, 0.0858], ["Si", 0.252, 0.2529, 0.0843], ["Si", 0.0016, 0.5099, 0.0829], ["Si", 0.2413, 0.754, 0.0856], ["Si", 0.4908, 0.0067, 0.0896], ["Si", 0.7508, 0.2477, 0.0882], ["Si", 0.4995, 0.4993, 0.0858], ["Si", 0.7532, 0.7442, 0.087], ["Ge", 0.1381, 0.3846, 0.0384], ["Si", 0.3809, 0.1293, 0.042], ["Ge", 0.1076, 0.8692, 0.037], ["Si", 0.3825, 0.6423, 0.0469], ["Ge", 0.6204, 0.3609, 0.0435], ["Si", 0.8857, 0.1368, 0.0457], ["Ge", 0.6143, 0.8745, 0.0523], ["Si", 0.8851, 0.6473, 0.0383], ["Si", 0.9826, 0.282, 0.0012], ["Ge", 0.2663, 0.9852, 0.0009], ["Si", 0.9427, 0.8313, 0.9846], ["Ge", 0.28, 0.5274, 0.996], ["Si", 0.5374, 0.2039, 0.9984], ["Ge", 0.7408, 0.0058, 0.0144], ["Si", 0.4807, 0.786, 0.0044], ["Ge", 0.7733, 0.4812, 0.0096], ["Ta", 0.456, 0.142, 0.5755], ["O", 0.3874, 0.6262, 0.7686], ["O", 0.9844, 0.9715, 0.964], ["O", 0.6555, 0.9443, 0.6567], ["O", 0.0923, 0.7734, 0.6646], ["O", 0.9088, 0.5544, 0.5973], ["O", 0.2173, 0.4272, 0.8992], ["O", 0.2884, 0.3675, 0.8076], ["O", 0.4729, 0.6601, 0.8856], ["O", 0.8726, 0.6851, 0.8281], ["O", 0.3293, 0.3882, 0.7335], ["Ta", 0.5889, 0.8859, 0.5359], ["O", 0.91, 0.3381, 0.7437], ["O", 0.048, 0.359, 0.8394], ["Ta", 0.4479, 0.6619, 0.8292], ["O", 0.8103, 0.1364, 0.7926], ["Ta", 0.8405, 0.7417, 0.7693], ["O", 0.2308, 0.2011, 0.4699], ["Ta", 0.746, 0.5019, 0.4794], ["O", 0.7468, 0.6708, 0.4616], ["O", 0.2666, 0.7328, 0.48], ["O", 0.1832, 0.9107, 0.7447], ["O", 0.9569, 0.745, 0.9425], ["Hf", 0.1885, 0.608, 0.8988], ["O", 0.2776, 0.2563, 0.6628], ["Ta", 0.0571, 0.9029, 0.6993], ["O", 0.7606, 0.5363, 0.5349], ["O", 0.2378, 0.1598, 0.7768], ["O", 0.9533, 0.5816, 0.6816], ["O", 0.7579, 0.8795, 0.7932], ["Ta", 0.5829, 0.9621, 0.7981], ["O", 0.3773, 0.1125, 0.5266], ["Ta", 0.5545, 0.5748, 0.9352], ["O", 0.4785, 0.1956, 0.7226], ["O", 0.4796, 0.238, 0.9519], ["Ta", 0.2418, 0.4229, 0.6771], ["O", 0.7131, 0.776, 0.5536], ["O", 0.5072, 0.1481, 0.6387], ["O", 0.3204, 0.0602, 0.6012], ["Ta", 0.2006, 0.3115, 0.8591], ["O", 0.9974, 0.9975, 0.8147], ["O", 0.5923, 0.0378, 0.5644], ["O", 0.8965, 0.9243, 0.6813], ["Ta", 0.0388, 0.6462, 0.6235], ["O", 0.2712, 0.7769, 0.8965], ["O", 0.467, 0.0915, 0.7986], ["Ta", 0.8678, 0.175, 0.7406], ["O", 0.8722, 0.5624, 0.7636], ["O", 0.0139, 0.5955, 0.8781], ["O", 0.1885, 0.6056, 0.9587], ["Ta", 0.2656, 0.5146, 0.7729], ["O", 0.4129, 0.9915, 0.6883], ["Hf", 0.9444, 0.5057, 0.8239], ["O", 0.6391, 0.1031, 0.9833], ["O", 0.6708, 0.6902, 0.6375], ["Ta", 0.0046, 0.4892, 0.7246], ["O", 0.1596, 0.1578, 0.8806], ["O", 0.0875, 0.9356, 0.8902], ["O", 0.4514, 0.3158, 0.5728], ["Ta", 0.5791, 0.0745, 0.6888], ["O", 0.3571, 0.5869, 0.5613], ["O", 0.5712, 0.5063, 0.4669], ["O", 0.4149, 0.5084, 0.9606], ["O", 0.3809, 0.8788, 0.9843], ["O", 0.6656, 0.0202, 0.8458], ["O", 0.389, 0.475, 0.6456], ["Ta", 0.8425, 0.0205, 0.8431], ["O", 0.0826, 0.3623, 0.6931], ["O", 0.7462, 0.746, 0.7189], ["O", 0.4944, 0.8237, 0.8129], ["O", 0.7998, 0.8745, 0.9867], ["Ta", 0.4043, 0.2387, 0.772], ["O", 0.0877, 0.9999, 0.4658], ["Ta", 0.307, 0.0881, 0.6582], ["O", 0.6127, 0.1259, 0.4472], ["O", 0.2508, 0.9539, 0.8296], ["O", 0.0064, 0.0756, 0.7364], ["O", 0.6803, 0.5044, 0.9646], ["O", 0.377, 0.3761, 0.4433], ["O", 0.5633, 0.446, 0.8916], ["O", 0.2803, 0.595, 0.8359], ["Ta", 0.7622, 0.8131, 0.6648], ["O", 0.9804, 0.8007, 0.748], ["Hf", 0.2701, 0.7531, 0.5399], ["O", 0.4248, 0.0173, 0.8935], ["O", 0.087, 0.5255, 0.7821], ["Ta", 0.8714, 0.717, 0.8914], ["O", 0.4444, 0.8177, 0.5505], ["O", 0.6011, 0.9816, 0.7403], ["O", 0.6087, 0.5281, 0.5917], ["Ta", 0.4494, 0.4806, 0.5913], ["O", 0.114, 0.6089, 0.4407], ["O", 0.9024, 0.1125, 0.8872], ["O", 0.5744, 0.5555, 0.8185], ["O", 0.841, 0.8781, 0.8762], ["Ta", 0.2589, 0.9403, 0.8904], ["Ta", 0.2482, 0.0348, 0.4886], ["O", 0.1547, 0.0192, 0.6684], ["O", 0.6283, 0.2323, 0.8685], ["Ta", 0.1502, 0.016, 0.7876], ["Ta", 0.4913, 0.1746, 0.8976], ["O", 0.5319, 0.3285, 0.7958], ["O", 0.8833, 0.8686, 0.4441], ["O", 0.0371, 0.2189, 0.9587], ["O", 0.3744, 0.9753, 0.4565], ["O", 0.8758, 0.7617, 0.6203], ["O", 0.2217, 0.9267, 0.5339], ["O", 0.7915, 0.4184, 0.8365], ["O", 0.1529, 0.5205, 0.6358], ["O", 0.7391, 0.3235, 0.4701], ["O", 0.126, 0.708, 0.5783], ["O", 0.7363, 0.1551, 0.7027], ["Ta", 0.0427, 0.078, 0.9245], ["Ta", 0.6261, 0.3936, 0.842], ["O", 0.8821, 0.3793, 0.9857], ["O", 0.7273, 0.652, 0.9028], ["O", 0.2221, 0.0276, 0.9461], ["O", 0.1856, 0.5538, 0.7174], ["O", 0.5819, 0.925, 0.4813], ["Ta", 0.7569, 0.6356, 0.5871], ["O", 0.3782, 0.256, 0.8685], ["O", 0.5504, 0.725, 0.9652], ["O", 0.9123, 0.4869, 0.4603]]}, "definitions": "The barrier for holes is the channel's valence edge less the insulator's, and that for electrons is the insulator's conduction edge less the channel's. By our own rule, the glass's valence edge passes over one filled level for every 20 anions, which in oxides usually puts it 0.2 to 0.7 eV under the highest, and with nitrogen can put it further. Its conduction edge passes over up to as many empty levels that are spread over fewer than ten atoms.", "run_times": ["r²SCAN and HSE06 on the channel's crystal in our DFT code (8 atoms): 120 s on 16 vCPUs (Intel Xeon).", "melt, quench and vibrations of the glass with PET-MAD, 6 runs (100 atoms): 1,590 to 1,985 s each on 4 vCPUs (AMD EPYC).", "r²SCAN relaxation of the glass in our DFT code, 6 runs (100 atoms): 165 to 435 s each on 16 vCPUs (AMD EPYC, Intel Xeon).", "levels of the glass in our DFT code, once with HSE06 and twice with dielectric-dependent PBE0, 6 runs (100 atoms): 236 to 501 s each on 16 vCPUs (AMD EPYC).", "melt and quench of the insulator on the channel with PET-MAD, 10 runs (211 atoms): 512 to 1,858 s each on 16 vCPUs (AMD EPYC, Intel Xeon).", "r²SCAN relaxation of the stack in our DFT code, 10 runs (211 atoms): 133 to 450 s each on 16 vCPUs (AMD EPYC, Intel Xeon)."]}